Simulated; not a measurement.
{"formula": "BaAgAs", "space_group": "P6_3/mmc", "property": "point defect", "of": {"defect": "As vacancy"}, "method": {"name": "DD-RSH-CAM supercell at one k-point, with the atoms held where r²SCAN+rVV10 left them after a search in PBEsol, and corrected for its size", "program": "VASP 6.6.1, with our DFT code for the band gap and the permittivities, and pydefect 0.10.1 for the correction", "known_error": "Seven anion vacancies' levels were 0.2 eV from measured ones on average."}, "notes": ["Those differ slightly, which adds to the error of any difference between the runs, and can by itself fail a check."], "caution": "Some of these results are doubtful; see the notes after them.", "structure": {"cell": {"a": 4.607, "c": 8.91}, "sites": [["Ba", "2a", 0, 0, 0], ["Ag", "2c", "1/3", "2/3", 0.25], ["As", "2d", "1/3", "2/3", 0.75]], "relaxed_in": "r²SCAN+rVV10", "starting_structure": "a measured one from the Crystallography Open Database"}, "values": {"host_band_gap_eV": 0.7}, "ground_state": {"method": "r²SCAN+rVV10", "program": "our DFT code", "energy_above_hull_meV_per_atom": 0, "magnetic_order": "none"}, "notes_on_the_results": {"notes": ["Charges from +3 to −1 were calculated, in a supercell of 48 atoms whose images lie 12.0 Å apart. There, at one mean-value k-point, away from Γ, VASP relaxed 13 defect structures with PBEsol, and then, with r²SCAN+rVV10, the best at each charge that the defect held. A relaxation stops, often at its first step in the second functional, once it is predicted to gain under 4 meV more in the first or 8 meV in the second, and that gain is counted. One that runs out of steps may have up to 50 meV left. The size correction (after Kumagai and Oba) uses a static permittivity of 20 to 22 by axis, from our DFT code's perturbation theory with r²SCAN. That functional gives this crystal a direct gap of only 0.41 eV, so the permittivity is a rough one, from a coarse k-mesh that avoids the points of high symmetry.", "VASP then ran DD-RSH-CAM on three of the defect's structures and on the perfect cell, with the atoms held. Those are the states that were stable in r²SCAN or might become so, and the hybrid hasn't tested any other charge. The valence-band top is the perfect cell's highest level, moved by r²SCAN's step from its k-point to the true top, and the gap of 0.7 eV is DD-RSH-CAM's by our DFT code. DD-RSH-CAM's share of exact exchange falls from 100% at short range to 8% at long range, which is the inverse of the crystal's electronic permittivity, and is half way between at 0.4 Å.", "The study in r²SCAN has these doubts. A separate search, for the crystal's neutral vacancies, which our DFT code relaxed from a learned potential's guesses, found this defect lower, with a formation energy at the valence-band top of 1.20 eV at a charge of 0. So which charges are stable isn't settled, nor is any level or energy that this undercuts. The hybrid ran only on its structures, so a level beside a charge of +1 and 0 isn't settled here either.", "A carrier is widely spread in the hybrid. In so small a cell its exchange with itself and the size correction then make its level too deep, so that isn't settled.", "A charge of −1 isn't counted, since its last carriers are probably the band's own, which only so small a cell holds near the defect.", "As the Fermi level rises through the gap, the defect's charge seems to go from +1 to 0, then −1. (+1/0) isn't settled, and came out 0.55 eV above the valence-band top and 0.15 eV below the conduction-band bottom. (0/−1) isn't settled, and came out 0.68 eV above the valence-band top and 0.02 eV below the conduction-band bottom.", "Counting from the valence-band top, the study from r²SCAN+rVV10's energies, in HSE06's gap of 0.7 eV, has (+1/0) at 0.60 eV. That puts (+1/0) 0.09 eV below HSE06's conduction-band bottom. Not all of that study's levels are settled.", "At a charge of +1, its 3 nearest Ag (at first 2.66 Å away) move about 0.05 Å outwards. At a charge of 0, with one unpaired electron, its 3 nearest Ag (at first 2.66 Å away) move by under 0.05 Å on average. At a charge of −1, its 3 nearest Ag (at first 2.66 Å away) move about 0.05 Å inwards.", "At a charge of 0 and −1 a carrier has a wide orbital, which in so small a cell gains up to 0.14 eV too much by exchange with itself, so it may be bound that much less.", "The remaining notes are on the crystal's structure and ground state.", "In r²SCAN+rVV10, a gap as narrow as this crystal's is often half the real one, or less."]}, "run_times": {"this_property": ["Our DFT code, r²SCAN DFPT permittivity and Born charges with their ground state (6 atoms, 320 k-points, further k-points of its own for the field's response): 48 s on 16 vCPUs (AMD EPYC).", "Our DFT code, RPA@r²SCAN dielectric matrix at one q-point with its ground state (6 atoms, 4 k-points, 683 empty bands, 150 eV screening cutoff): 11 s on 16 vCPUs (Intel Xeon).", "Our DFT code, DD-RSH-CAM single point (6 atoms, 108 k-points): 50 s on 16 vCPUs (Intel Xeon).", "Our DFT code, r²SCAN single point, 2 runs (6 atoms): 6 s (75 k-points) and 8 s (320 k-points) on 4 vCPUs (AMD EPYC).", "Our DFT code, r²SCAN single point with band energies, 2 runs (6 atoms, 196 k-points): 8 s (bands at 3 k-points) and 19 s (bands at 76 k-points) on 4 vCPUs (AMD EPYC).", "Our DFT code, HSE06 single point (6 atoms, 108 k-points): 23 s on 16 vCPUs (Intel Xeon).", "Our DFT code, r²SCAN single point with band energies (6 atoms, 196 k-points, bands at 4 k-points): 10 s on 4 vCPUs (Intel Xeon).", "Our DFT code, r²SCAN DFPT permittivity and Born charges with their ground state (6 atoms, 75 k-points): 5.0 min on 4 vCPUs (Intel Xeon).", "Our DFT code, r²SCAN DFPT Γ-point phonons with their ground state (6 atoms, 75 k-points): 16 min on 4 vCPUs (Intel Xeon).", "pydefect, finite-size charge corrections, 17 runs: 2 to 3 s each on 4 vCPUs, summing to 37 s.", "Its runs, timed or not, include those on the perfect crystal, and the semilocal search for the defect's structures."]}}